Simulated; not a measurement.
{"formula": "Y3GaO", "space_group": "Pm-3m", "property": "plasma frequency and Fermi velocity", "method": {"name": "r²SCAN", "program": "The DFT code and BoltzTraP2 26.3.1", "known_error": "In our tests on 28 metals, its plasma frequencies missed the measured ones by 13% in the median and were mostly too high, most of all in the magnets Fe and FeSn, at 1.7 and 2.6 times the measured."}, "notes": ["BoltzTraP2 interpolated the bands from 85 irreducible k-points. The sums over the Fermi surface are at 300 K, without spin–orbit coupling. The plasma frequency is Drude's, unscreened. All electrons are taken to have one mean free path λ, which isn't calculated. Correlations that make electrons heavier are left out."], "structure": {"cell": {"a": 4.688}, "sites": [["Y", "3c", 0, 0.5, 0.5], ["Ga", "1a", 0, 0, 0], ["O", "1b", 0.5, 0.5, 0.5]], "relaxed_in": "r²SCAN", "starting_structure": "a calculated one from the Alexandria database"}, "values": {"plasma_frequency_eV": 3.97, "rms_fermi_velocity_1e5_m_per_s": 4.79, "resistivity_times_mean_free_path_1e-16_ohm_m2": 15.3}, "ground_state": {"method": "r²SCAN", "program": "dft", "energy_above_hull_meV_per_atom": 89, "magnetic_order": "none"}, "notes_on_the_results": {"notes": ["On their own k-mesh, these sums have 0.54 states per eV and atom at the Fermi level.", "The remaining notes are on the crystal's structure and ground state.", "Another structure of this formula, one from Alexandria in space group Cmcm, lies 53 meV per atom below the crystal."]}, "run_times": {"this_property": ["r²SCAN single point with band energies, 3 runs (5 atoms, 500 k-points): from 7 s (bands at 40 k-points) to 15 s (bands at 320 k-points) on 4 vCPUs (AMD EPYC), summing to 30 s.", "BoltzTraP2, band interpolation and Boltzmann transport, 2 runs (5 atoms, 5 bands): 4 s (85 irreducible k-points) and 5 s (40 irreducible k-points) on 4 vCPUs (AMD EPYC).", "Together these used 2.6 vCPU-minutes."]}}